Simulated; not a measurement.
{"formula": "GdMn2O5", "space_group": "Pbam", "property": "altermagnetism and spin splitting", "method": {"name": "r²SCAN+U (U = 1.7 eV on Mn)", "program": "dft", "known_error": "Its classing of a given order agreed with a second analysis for all 137 antiferromagnets in our tests, so it is as sure as the calculated order and structure."}, "notes": ["These values belong to the calculated collinear order, which may well not be the real one, and another order would have others.", "The remaining notes are on the crystal's structure and ground state.", "In our tests on oxides, the gap in r²SCAN with a U missed measured ones by 0.5 eV on average, and was about as often too wide as too narrow.", "r²SCAN+U can choose the wrong magnetic order, or give one to a crystal that really has none."], "values": {"is_altermagnet": false, "largest_spin_moment_within_a_sphere_μB": 6.88, "best_other_order_less_best_altermagnet_meV_per_magnetic_atom": -3.0}, "structure": {"cell": {"a": 7.352, "b": 8.552, "c": 5.701}, "sites": [["Gd", "4g", 0.1388, 0.3281, 0], ["Mn", "4e", 0, 0, 0.2558], ["Mn", "4h", 0.0881, 0.6501, 0.5], ["O", "4f", 0, 0.5, 0.2741], ["O", "4g", 0.1605, 0.0542, 0], ["O", "4h", 0.1513, 0.0657, 0.5], ["O", "8i", 0.1029, 0.7943, 0.2454]], "relaxed_in": "r²SCAN+U (U = 1.7 eV on Mn)", "starting_structure": "a measured one from the Crystallography Open Database"}, "ground_state": {"method": "r²SCAN+U", "program": "dft", "energy_above_hull_meV_per_atom": 0, "magnetic_order": "antiferromagnetic"}, "notes_on_the_results": {"notes": ["In the calculated order, Mn spins are parallel out to 2.78 Å, and opposed in all of the Mn2–Mn2 pairs at 2.88 Å and in none of the Mn1–Mn1 pairs at 2.92 Å. In the calculated order, Gd spins are opposed in all of the Gd–Gd pairs at 3.58 Å and in half at 3.91 Å. An element's sites are numbered as they come in the structure. The real crystal's pattern can be another.", "It isn't an altermagnet, since a translation takes one spin's atoms to the other's, which makes the two spins' bands the same at every k-point. Of the orders that were searched, the best altermagnet lies 3 meV per Gd or Mn atom higher. That compares the best order of each sort on the structure and k-points of the search's rougher runs, and so leaves out what each gains by relaxing. The two oppose about the same shares of the near pairs of spins, so a list of orders by those shares may show them as one."]}}